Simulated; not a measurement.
{"formula": "Sc4CBr4Cl", "space_group": "C2/m", "property": "plasma frequency and Fermi velocity", "method": {"name": "r²SCAN+rVV10", "program": "The DFT code and BoltzTraP2 26.3.1", "known_error": "In our tests on 28 metals, its plasma frequencies missed the measured ones by 13% in the median and were mostly too high, most of all in the magnets Fe and FeSn, at 1.7 and 2.6 times the measured."}, "notes": ["BoltzTraP2 interpolated the bands from 6132 irreducible k-points. The sums over the Fermi surface are at 300 K, without spin–orbit coupling. The plasma frequency is Drude's, unscreened. All electrons are taken to have one mean free path λ, which isn't calculated. Correlations that make electrons heavier are left out."], "caution": "The crystal's structure or ground state is in some doubt; see the notes after the results.", "values": {"plasma_frequency_eV": 1.86, "rms_fermi_velocity_1e5_m_per_s": 2.54, "resistivity_times_mean_free_path_1e-16_ohm_m2": 41.9, "lowest_plasma_frequency_eV": 0.52, "highest_plasma_frequency_eV": 3.03, "resistivity_times_mean_free_path_along_best_axis_1e-16_ohm_m2": 17.7, "resistivity_times_mean_free_path_along_worst_axis_1e-16_ohm_m2": 239}, "structure": {"cell": {"a": 16.801, "b": 3.558, "c": 7.374, "beta": 102.67}, "sites": [["Sc", "4i", 0.1341, 0, 0.0701], ["Sc", "4i", 0.4996, 0, 0.204], ["C", "2a", 0, 0, 0], ["Br", "4i", 0.3314, 0, 0.1766], ["Br", "4i", 0.3362, 0, 0.6543], ["Cl", "2c", 0, 0, 0.5]], "relaxed_in": "r²SCAN+rVV10", "starting_structure": "a calculated one from the Open Quantum Materials Database"}, "ground_state": {"method": "r²SCAN+rVV10", "program": "dft", "energy_above_hull_meV_per_atom": 9, "magnetic_order": "none"}, "notes_on_the_results": {"notes": ["The plasma frequency is 3.03 eV along b, 0.98 along c and 0.52 normal to the bc plane, with a root mean square of 1.86. On their own k-mesh, these sums have 0.44 states per eV and atom at the Fermi level.", "The resistivity times λ is 17.7 × 10⁻¹⁶ Ω m² along b, 91.8 at 3° from c and 239 at 3° from the normal to the bc plane, with a harmonic mean of 41.9.", "The remaining notes are on the crystal's structure and ground state.", "The crystal's strongest bonds, judged by their lengths, formed layers before its relaxation, and now form a three-dimensional network."]}, "run_times": {"this_property": ["r²SCAN+rVV10 single point with band energies, 10 runs (10 atoms, 240 k-points): from 8 s to 44 s (both of those: bands at 320 k-points) on 16 vCPUs, summing to 3.5 min.", "BoltzTraP2, band interpolation and Boltzmann transport, 4 runs (10 atoms, 3 bands): from 2 s (112 irreducible k-points) to 16 s (2,018 irreducible k-points) on 4 vCPUs (AMD EPYC), summing to 25 s.", "BoltzTraP2, band interpolation and Boltzmann transport (10 atoms, 3 bands, 6,132 irreducible k-points): 95 s on 32 vCPUs (AMD EPYC).", "Together these used 1.8 vCPU-hours."]}}